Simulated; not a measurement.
{"formula": "Ge7Si9", "space_group": "Pm", "property": "point defect", "of": {"defect": "P on Ge's site", "site": ["Ge", "1b", 0.3837, 0.5, 0.9964]}, "method": {"name": "r²SCAN supercell at one k-point, searched from several starting structures in PBEsol, corrected for its size, and set against HSE06's band edges", "program": "VASP 6.6.1, with our DFT code for the band edges and the permittivity, and pydefect 0.10.1 for the correction"}, "notes": ["Only the nearest neighbours are listed, so longer bonds may be left out."], "caution": "Some of these results are doubtful; see the notes after them.", "structure": {"cell": {"a": 11.069, "b": 3.915, "c": 15.656, "beta": 90}, "sites": [["Ge", "1a", 0, 0, 0], ["Ge", "1a", 0.0033, 0, 0.4967], ["Ge", "1a", 0.0076, 0, 0.2487], ["Ge", "1a", 0.1261, 0, 0.6267], ["Ge", "1a", 0.1308, 0, 0.8733], ["Ge", "1a", 0.4998, 0, 0.4986], ["Ge", "1a", 0.6266, 0, 0.6267], ["Ge", "1a", 0.6306, 0, 0.3724], ["Ge", "1b", 0.253, 0.5, 0.1226], ["Ge", "1b", 0.2568, 0.5, 0.6262], ["Ge", "1b", 0.3813, 0.5, 0.2502], ["Ge", "1b", 0.3837, 0.5, 0.9964], ["Ge", "1b", 0.7574, 0.5, 0.625], ["Ge", "1b", 0.8768, 0.5, 0.2483], ["Si", "1a", 0.1286, 0, 0.1228], ["Si", "1a", 0.1329, 0, 0.3737], ["Si", "1a", 0.5038, 0, 0.7532], ["Si", "1a", 0.5066, 0, 0.2467], ["Si", "1a", 0.5094, 0, 0.9981], ["Si", "1a", 0.6292, 0, 0.123], ["Si", "1a", 0.6314, 0, 0.8745], ["Si", "1a", 1.0005, 0, 0.7511], ["Si", "1b", 0.2536, 0.5, 0.3751], ["Si", "1b", 0.2565, 0.5, 0.8725], ["Si", "1b", 0.3753, 0.5, 0.4983], ["Si", "1b", 0.3824, 0.5, 0.7516], ["Si", "1b", 0.751, 0.5, 0.1225], ["Si", "1b", 0.7534, 0.5, 0.874], ["Si", "1b", 0.7551, 0.5, 0.3749], ["Si", "1b", 0.8739, 0.5, 0.9989], ["Si", "1b", 0.8781, 0.5, 0.4972], ["Si", "1b", 0.8799, 0.5, 0.7521]], "relaxed_in": "r²SCAN", "starting_structure": "a calculated one from the Open Quantum Materials Database"}, "values": {"host_band_gap_eV": 0.99, "stable_charges": [1, 0], "further_charges_may_be_stable": true, "transition_levels": [{"charges": "+1/0", "above_valence_band_eV": 0.96, "below_conduction_band_eV": 0.03, "kind": "shallow donor"}], "formation_energy_with_fermi_level_at_valence_band_top_eV": {"+1": 0.03, "0": 0.99}, "formation_energy_with_fermi_level_in_mid_gap_eV": 0.52, "growth_for_these_energies": {"favours_the_defect": "most", "chemical_potentials_from_elements_at_0_K_eV": {"P": -0.36, "Ge": 0.0}, "in_equilibrium_with": ["the phases into which the crystal would decompose, in its place", "elemental Ge", "elemental Si", "solid SiP from the Materials Project"]}}, "ground_state": {"method": "r²SCAN", "program": "our DFT code", "energy_above_hull_meV_per_atom": 9, "magnetic_order": "none"}, "notes_on_the_results": {"notes": ["Charges from +1 to −1 were calculated, in a supercell of 96 atoms whose images lie 11.1 Å apart. There, at one mean-value k-point, away from Γ, VASP relaxed ten defect structures with PBEsol, and then, with r²SCAN, the best at each charge that the defect held. A relaxation stops, often at its first step in the second functional, once it is predicted to gain under 4 meV more in the first or 8 meV in the second, and that gain is counted. One that runs out of steps may have up to 50 meV left. The size correction (after Kumagai and Oba) uses a static permittivity of 13.1. Of three sites it is on the one that is lowest at a charge of +1, by 0.04 and 0.07 eV in PBEsol. Its other charges were started only there, and on another site its levels may differ. Of the 14 sites that Ge has, only three were calculated.", "Aligned by the mean electrostatic potential, HSE06's valence-band top lies 0.20 eV below r²SCAN's, and its conduction-band bottom 0.13 eV above r²SCAN's, whose gap is 0.66 eV with the supercell's settings. Unless it is said below, a deep level stays put while those edges move, so its depth changes by that edge's shift.", "The level (+1/0) is shallow: no deeper state of its electron was found by a search that began in PBEsol, and a hydrogen-like model with a calculated band mass of 0.32 free-electron masses binds it by roughly 0.025 eV.", "At a charge of +1, it has 3 Si at 2.34 Å and 1 Ge at 2.43 Å, where Ge had 3 Si at 2.40 Å and 1 Ge at 2.45 Å.", "These energies put the crystal 9 meV per atom above its competing phases of other formulas, which is within the functional's error, so it is taken as level with them, which narrows the chemical potentials' range or fixes them.", "At a charge of −1 the extra electrons spread widely from each of the search's usual starting structures that settled in PBEsol, whose conduction band lies too low. So three distorted starting structures were relaxed again at a k-point where that band lies 0.35 eV higher. None gave a settled structure with those electrons localised in the gap. A DX centre isn't ruled out.", "The remaining notes are on the crystal's structure and ground state.", "At its size, the gap in r²SCAN is typically 20 to 40% too narrow, by our tests, and can be under half the real one."], "on_the_method": {"known_error": "Twenty donors' levels were 0.15 eV from measured ones on average, but the seven deeper than 0.1 eV were 0.4 off and the worst 1.4; formation energies were 0.5 eV off for Schottky and Frenkel pairs, nearly all in halides, and a like calculation of neutral oxygen vacancies was 0.8 eV off."}}, "run_times": {"this_property": ["Our DFT code, r²SCAN single point (32 atoms, 12 k-points): 28 s on 4 vCPUs (Intel Xeon).", "Our DFT code, HSE06 single point with band energies (32 atoms, 18 k-points, bands at 5 k-points): 6.2 min on 32 vCPUs (Intel Xeon).", "Our DFT code, r²SCAN single point with band energies (32 atoms, 36 k-points, bands at 4 k-points): 14 s on 16 vCPUs (Intel Xeon).", "Our DFT code, r²SCAN DFPT Γ-point phonons, permittivity and Born charges with their ground state (32 atoms, 36 k-points, 144-point k-mesh for the field's response in a reduced basis): 2.4 h on 16 vCPUs (Intel Xeon).", "Our DFT code, r²SCAN DFPT permittivity and Born charges with their ground state (32 atoms, 162 k-points, 384-point k-mesh for the density and further k-points of its own for the field's response): 10 min on 32 vCPUs (Intel Xeon).", "pydefect, finite-size charge corrections, 9 runs: 2 to 3 s each on 4 vCPUs (AMD EPYC), summing to 19 s.", "Its runs, timed or not, include those on the perfect crystal, and any on an element, but not those behind its hull of competing phases."]}}